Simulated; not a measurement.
{"film": "amorphous Ge₂As₃Se₅", "guest": "Co", "method": "Plane-wave PAW DFT in our DFT code, at Γ, in fixed periodic cells with one added atom of the guest. Many starts were proposed by a learned potential, and r²SCAN found every structure here, with a cutoff of 330 eV, coarse grids and a held total spin. Energies are single points at those structures, with a free spin and the program's search for lower electronic states, in r²SCAN, r²SCAN+rVV10 and PBEsol at 570 eV, and in HSE06 and DD-PBE0 at 510 eV. (The cutoffs are smooth, and the program's warnings quote their upper ends, 10% higher.) Another method may prefer another site, spin or path than r²SCAN's. DD-PBE0 is PBE0 with 1/ε∞ of exact exchange, here 0.14. A full shell with a wide gap was tested for a magnetic state only in r²SCAN. There is no spin–orbit coupling, and no thermal or zero-point term. A cell's highest filled and lowest empty Kohn–Sham levels are given where they lie at the guest, shifted for its images, which can put them outside the gap.", "cells": "The film is modelled by 6 periodic cells, with no surface, which were chosen from 10 for a low energy and a wide gap. First a learned NEP potential quenched them from the melt at a median rate of about 0.5 K/ps under 0.3 GPa, and the learned PET-MAD-S 1.6 annealed those. r²SCAN, in an earlier build of our DFT code, then aged each by keeping whichever of over 100 local disturbances lowered it, and r²SCAN+rVV10 relaxed it to zero stress. This record uses 2 of them.", "check_against_measurements": "We found no measured energy of solution or charge level to check these against. In As₂Se₃, cells with Cu, Ag or Au are stablest at −1 at mid-gap, while tracers of all three drift as about +1 in the real glass. In HSE06, +1 lies under 0.1 eV higher (4% of the gap or less). The guest's Bader charge is nearly the same at both, so the glass holds the two further electrons. Ten ions' bonds in silica, two silicate glasses and As₂Se₃ were a mean of 3.7% from those in X-ray absorption, and mostly too long, which missed our mark of 3%. The measured ions have compensating charges nearby, which these lack, and six are in a glass of another composition.", "known_errors": "Cells scatter by a median 0.14 eV, and in 10 trials another seed's first search moved the stablest energy by a mean of 0.15 eV (each about 6% of a typical one), and at worst by 0.65 eV. In cells four times as large, 9 energies at charge +1 moved by a mean of 0.02 eV (about 1%), 16 at +2 by 0.10 eV (2%), and 10 at higher charges by 0.25 eV (5%), and at worst by 0.53 eV. About a tenth of charged sites have a potential that is centred away from the guest, and can be further off. VASP's r²SCAN, at the same structures, differed from 21 energies of solution by a mean of 0.04 eV (1.5%). A search twice as hard found a site over 0.1 eV lower for 16 of 81 charges, and ended that much higher for 3. Real films have rarer and deeper sites, and other defects, than a few small cells do, and their density may differ.", "film_alone": {"atoms_in_a_cell": {"As": 30, "Ge": 20, "Se": 50}, "density_g_per_cm3": 4.48, "r²SCAN_permittivity_at_Γ_as_a_median_of_three_cells": {"static": 9.21, "optical": 6.99}, "gap_at_Γ_eV": {"r²SCAN": 1.32, "r²SCAN+rVV10": 1.31, "PBEsol": 1.06, "HSE06": 1.78, "DD-PBE0": 1.85}, "flaws_summed_over_these_cells": {"As with 4 bonds": 1, "Ge with 3 bonds": 2, "Ge with 2 bonds": 2, "Se with 3 bonds": 3, "Se with 1 bonds": 2}}, "definitions": "An energy of solution is that of moving one atom from its own crystal (ferromagnetic hcp Co, relaxed in each semilocal method on a dense mesh), or from the vacuum, to the lowest site found in a cell. Any electrons go to or from the middle of that method's gap. A real contact sets another Fermi level, and each eV higher adds the charge × 1 eV, so a negative energy needn't mean that the metal dissolves. A charge is the whole cell's, and needn't be the guest's oxidation state. Its images are corrected by Kumagai and Oba's scheme. Charges from −1 to +3 were tried. A learned potential relaxed over 100 starts in a cell, in its voids and its bonds, and at each charge r²SCAN relaxed the lowest few and some others. In cell 1 r²SCAN also started from low sites found there for Li. The guest replaces no atom, so a slow reaction with the film could end lower. A charge has values only if r²SCAN leaves no loose electron, hole or spin in the film in at least half of the cells, though the film's own bonds may take up or give a pair of electrons. A level under 0 or over the gap lies in a band. Two of the film's atoms count as bonded up to 0.33 Å over their covalent radii's sum, unless both are Si, Ge, B or P and they share two or more N, O or C neighbours. A bond is listed as broken or made only if their distance also changes by over 0.5 Å, and a metal's contacts with metals, Si or Ge aren't listed.", "stablest_charge_at_mid-gap": {"r²SCAN": "+1", "r²SCAN+rVV10": "+1", "PBEsol": "0", "HSE06": "+1", "DD-PBE0": "+1"}, "its_mean_energy_of_solution_eV": {"from_its_crystal": {"r²SCAN": 0.17, "r²SCAN+rVV10": 0.16, "PBEsol": 0.25}, "from_the_free_atom": {"r²SCAN": -4.45, "r²SCAN+rVV10": -4.73, "PBEsol": -5.57, "HSE06": -3.6, "DD-PBE0": -4.0}}, "references'_moments_μB": {"the_free_atom": 3.0, "an_atom_of_its_crystal": {"r²SCAN": 1.8, "r²SCAN+rVV10": 1.7, "PBEsol": 1.6}}, "mean_charge_levels_over_the_valence_edge_eV": {"r²SCAN": {"+3/+2": -0.52, "+2/+1": 0.0, "+1/0": 0.66, "0/−1": 0.79}, "r²SCAN+rVV10": {"+3/+2": -0.52, "+2/+1": 0.0, "+1/0": 0.66, "0/−1": 0.76}, "PBEsol": {"+3/+2": -0.38, "+2/0": 0.27, "0/−1": 0.93}, "HSE06": {"+3/+2": -0.53, "+2/+1": 0.06, "+1/−1": 1.07}, "DD-PBE0": {"+3/+2": -0.31, "+2/+1": 0.26, "+1/0": 0.99, "0/−1": 1.11}}, "methods_agree_on": {"the_stablest_charge": false, "the_sign_from_its_crystal": true, "the_sign_from_the_free_atom": true}, "by_charge": {"−1": {"mean_from_its_crystal_eV": {"r²SCAN": 0.31, "r²SCAN+rVV10": 0.28, "PBEsol": 0.65}, "mean_from_the_free_atom_eV": {"r²SCAN": -4.31, "r²SCAN+rVV10": -4.61, "PBEsol": -5.17, "HSE06": -3.25, "DD-PBE0": -3.74}, "r²SCAN_lowest_sites": {"cell 1": {"from_its_crystal_eV": 0.35, "charge_correction_in_that_eV": 0.1, "film's_bonds_changed": {"broken": {"Ge–Se": 1}}, "neighbours_Å": "As 2.36, Ge 2.40, Se 2.42, Se 2.49, Se 2.69", "guest's_Bader_charge_e": 0.48, "cell's_moment_μB": 2.0, "guest's_Hirshfeld_moment_μB": 1.7, "highest_filled_level": {"over_the_film's_valence_edge_eV": 0.72, "share_on_the_guest": 0.21}, "atoms_within_3.6_Å_of_the_guest_xyz": "As 0.69 -2.23 -0.38; Ge 0.34 0.52 2.32; Se -2.22 -0.87 0.35; Se 2.31 0.80 -0.47; Se -0.97 0.60 -2.44"}, "cell 2": {"from_its_crystal_eV": 0.27, "charge_correction_in_that_eV": 0.13, "film's_bonds_changed": {"broken": {"As–Se": 4, "As–As": 1}, "made": {"As–Se": 2, "As–As": 2}}, "neighbours_Å": "Se 2.41, Se 2.42, Se 2.42, Se 2.43", "guest's_Bader_charge_e": 0.57, "cell's_moment_μB": 2.0, "guest's_Hirshfeld_moment_μB": 1.89, "highest_filled_level": {"over_the_film's_valence_edge_eV": 0.68, "share_on_the_guest": 0.6}, "atoms_within_3.6_Å_of_the_guest_xyz": "Se 1.56 0.07 1.84; Se 0.45 -1.00 -2.15; Se -1.83 -1.20 1.03; Se -1.01 2.20 -0.20; As -1.34 1.94 2.23; As 2.41 2.48 -0.54"}}}, "0": {"mean_from_its_crystal_eV": {"r²SCAN": 0.18, "r²SCAN+rVV10": 0.17, "PBEsol": 0.25}, "mean_from_the_free_atom_eV": {"r²SCAN": -4.45, "r²SCAN+rVV10": -4.72, "PBEsol": -5.57, "HSE06": -3.27, "DD-PBE0": -3.93}, "r²SCAN_lowest_sites": {"cell 1": {"film's_bonds_changed": {"broken": {"As–Se": 1, "Ge–Se": 1}, "made": {"As–Se": 1, "Ge–Se": 1}}, "neighbours_Å": "Se 2.32, As 2.35, Se 2.36, Se 2.49, Se 2.88", "guest's_Bader_charge_e": 0.52, "cell's_moment_μB": 1.0, "guest's_Hirshfeld_moment_μB": 1.21, "highest_filled_level": {"over_the_film's_valence_edge_eV": 0.21, "share_on_the_guest": 0.46}, "atoms_within_3.6_Å_of_the_guest_xyz": "Se -1.81 0.73 -1.27; As 0.27 1.99 1.22; Se 2.06 -0.63 0.95; Se -0.40 -2.36 -0.69; Se -2.24 -0.73 1.65; As 0.89 -2.71 1.33; As 1.14 0.48 3.00; Ge -2.00 1.64 2.02"}, "cell 2": {"from_its_crystal_eV": 0.01, "film's_bonds_changed": {"broken": {"As–As": 1, "As–Se": 1, "Ge–Se": 4}, "made": {"As–Se": 2, "As–Ge": 1, "Ge–Se": 1}}, "neighbours_Å": "Se 2.28, Se 2.34, Ge 2.40, Ge 2.41, As 2.46, As 2.54", "guest's_Bader_charge_e": 0.29, "cell's_moment_μB": 1.0, "guest's_Hirshfeld_moment_μB": 1.02, "lowest_empty_level": {"over_the_film's_valence_edge_eV": 0.76, "share_on_the_guest": 0.22}, "atoms_within_3.6_Å_of_the_guest_xyz": "Se -0.54 1.21 -1.85; Se 0.36 -2.06 1.05; Ge 2.26 0.28 -0.75; Ge 0.13 1.53 1.86; As -1.83 -1.33 0.97; As -1.95 1.62 -0.06"}}}, "+1": {"mean_from_its_crystal_eV": {"r²SCAN": 0.17, "r²SCAN+rVV10": 0.16, "PBEsol": 0.51}, "mean_from_the_free_atom_eV": {"r²SCAN": -4.45, "r²SCAN+rVV10": -4.73, "PBEsol": -5.31, "HSE06": -3.6, "DD-PBE0": -4.0}, "r²SCAN_lowest_sites": {"cell 1": {"from_its_crystal_eV": 0.32, "charge_correction_in_that_eV": 0.12, "film's_bonds_changed": {"broken": {"As–Se": 2, "As–As": 1, "Ge–Se": 2}, "made": {"As–Se": 3, "Ge–Se": 2}}, "neighbours_Å": "Se 2.40, Se 2.42, Se 2.53, As 2.54, Se 2.69", "guest's_Bader_charge_e": 0.59, "cell's_moment_μB": 2.0, "guest's_Hirshfeld_moment_μB": 1.8, "highest_filled_level": {"over_the_film's_valence_edge_eV": 0.02, "share_on_the_guest": 0.76}, "atoms_within_3.6_Å_of_the_guest_xyz": "Se 1.59 0.04 -1.80; Se -1.97 -1.03 0.98; Se 0.93 0.67 2.25; As -1.04 2.31 0.01; Se 0.79 -2.57 0.12; Ge -0.69 -0.92 3.07; As -0.50 2.65 2.38"}, "cell 2": {"from_its_crystal_eV": 0.02, "charge_correction_in_that_eV": 0.14, "film's_bonds_changed": "none", "neighbours_Å": "As 2.34, Se 2.40, Se 2.43, Se 2.50, Se 2.60, Ge 2.98", "guest's_Bader_charge_e": 0.54, "cell's_moment_μB": 2.0, "guest's_Hirshfeld_moment_μB": 1.71, "highest_filled_level": {"over_the_film's_valence_edge_eV": -0.28, "share_on_the_guest": 0.26}, "atoms_within_3.6_Å_of_the_guest_xyz": "As -1.34 -0.57 -1.84; Se -0.51 2.21 0.78; Se 1.27 -2.07 -0.12; Se -1.48 -1.30 1.55; Se 1.60 1.23 -1.65; Ge 1.69 1.50 1.95"}}}, "+2": {"mean_from_its_crystal_eV": {"r²SCAN": 0.83, "r²SCAN+rVV10": 0.82, "PBEsol": 0.77}, "mean_from_the_free_atom_eV": {"r²SCAN": -3.79, "r²SCAN+rVV10": -4.07, "PBEsol": -5.05, "HSE06": -2.77, "DD-PBE0": -3.33}, "r²SCAN_lowest_sites": {"cell 1": {"from_its_crystal_eV": 0.76, "charge_correction_in_that_eV": 0.43, "film's_bonds_changed": {"broken": {"As–Se": 1, "Ge–Se": 1}, "made": {"As–Se": 1, "Ge–Se": 1}}, "neighbours_Å": "Ge 2.37, Se 2.40, Se 2.44, Se 2.48, Se 2.64, Se 2.84", "guest's_Bader_charge_e": 0.52, "cell's_moment_μB": 1.0, "guest's_Hirshfeld_moment_μB": 1.18, "lowest_empty_level": {"over_the_film's_valence_edge_eV": 0.28, "share_on_the_guest": 0.29}, "atoms_within_3.6_Å_of_the_guest_xyz": "Ge 1.78 1.52 0.37; Se -2.10 -1.10 0.34; Se -0.54 0.60 2.30; Se 0.87 -0.79 -2.18; Se -1.20 2.01 -1.21; Se 1.43 -2.31 0.81; Ge -0.20 1.09 -3.21; Ge -1.21 -1.79 2.64"}, "cell 2": {"from_its_crystal_eV": 0.9, "charge_correction_in_that_eV": 0.56, "film's_bonds_changed": "none", "neighbours_Å": "Se 2.32, Se 2.38, As 2.38, Se 2.42, Se 2.43", "guest's_Bader_charge_e": 0.54, "cell's_moment_μB": 1.0, "guest's_Hirshfeld_moment_μB": 1.0, "lowest_empty_level": {"over_the_film's_valence_edge_eV": -0.19, "share_on_the_guest": 0.35}, "atoms_within_3.6_Å_of_the_guest_xyz": "Se -0.50 2.12 0.78; Se -1.38 -1.26 1.47; As -1.40 -0.63 -1.82; Se 1.51 1.11 -1.53; Se 1.22 -2.10 -0.11; Ge 1.76 1.47 2.10"}}}, "+3": {"mean_from_its_crystal_eV": {"r²SCAN": 2.01, "r²SCAN+rVV10": 1.99, "PBEsol": 1.68}, "mean_from_the_free_atom_eV": {"r²SCAN": -2.61, "r²SCAN+rVV10": -2.9, "PBEsol": -4.15, "HSE06": -1.35, "DD-PBE0": -2.1}, "r²SCAN_lowest_sites": {"cell 1": {"from_its_crystal_eV": 1.95, "charge_correction_in_that_eV": 1.05, "film's_bonds_changed": {"broken": {"As–Se": 1, "Ge–Se": 1}, "made": {"As–Se": 1, "Ge–Se": 1}}, "neighbours_Å": "Se 2.40, Ge 2.42, Se 2.44, Se 2.44, Se 2.45, Se 2.52", "guest's_Bader_charge_e": 0.52, "cell's_moment_μB": 0, "lowest_empty_level": {"over_the_film's_valence_edge_eV": -0.19, "share_on_the_guest": 0.4}, "atoms_within_3.6_Å_of_the_guest_xyz": "Se -2.13 -1.06 0.32; Ge 1.73 1.65 0.41; Se -0.67 0.72 2.23; Se 0.86 -0.70 -2.17; Se -1.14 1.87 -1.09; Se 1.46 -1.93 0.71; Ge -1.35 -1.65 2.69; Ge -0.21 1.16 -3.25"}, "cell 2": {"from_its_crystal_eV": 2.08, "charge_correction_in_that_eV": 1.17, "film's_bonds_changed": {"broken": {"As–As": 1, "Ge–Se": 2}, "made": {"As–Se": 1, "As–Ge": 1, "Ge–Se": 1}}, "neighbours_Å": "Se 2.28, As 2.37, Se 2.37, Se 2.41, Se 2.48", "guest's_Bader_charge_e": 0.55, "cell's_moment_μB": 2.0, "guest's_Hirshfeld_moment_μB": 1.13, "atoms_within_3.6_Å_of_the_guest_xyz": "Se -0.31 2.07 0.90; As -1.37 -0.64 -1.82; Se -1.38 -1.23 1.48; Se 1.49 1.13 -1.52; Se 1.18 -2.18 -0.07; Ge 2.55 1.24 1.79"}}}}, "doubts": ["Some of these results are doubtful; see the notes after them."], "notes_on_the_results": {"doubts": ["At charge −1 in cell 2, the guest binds to or undoes a flaw of the cell's own (Se with 3 bonds), which may hold some of the charge, and may be rarer in a real film.", "At charge 0 in cell 1, the guest binds to or undoes a flaw of the cell's own (As with 4 bonds, Ge with 2 bonds, Se with 1 bonds), which may hold some of the charge, and may be rarer in a real film.", "At charge 0 in cell 1, the film ends 0.21 eV lower in r²SCAN once the guest is taken out again, and that gain isn't counted.", "At charge 0 in cell 2, the guest binds to or undoes a flaw of the cell's own (Ge with 3 bonds, Se with 1 bonds, Se with 3 bonds), which may hold some of the charge, and may be rarer in a real film.", "At charge +1 in cell 1, the guest binds to or undoes a flaw of the cell's own (As with 4 bonds, Se with 1 bonds, Se with 3 bonds), which may hold some of the charge, and may be rarer in a real film.", "At charge +1 in cell 1, the film ends 0.25 eV lower in r²SCAN once the guest is taken out again, and that gain isn't counted.", "At charge +1 in cell 2, the guest binds to or undoes a flaw of the cell's own (Ge with 3 bonds), which may hold some of the charge, and may be rarer in a real film.", "At charge +2 in cell 1, the guest binds to or undoes a flaw of the cell's own (Ge with 2 bonds, Ge with 3 bonds, Se with 3 bonds), which may hold some of the charge, and may be rarer in a real film.", "At charge +3 in cell 1, the state in HSE06 has opposite spins on different atoms, but the structure was found without spin.", "At charge +3 in cell 1, the guest binds to or undoes a flaw of the cell's own (Ge with 2 bonds, Ge with 3 bonds, Se with 3 bonds), which may hold some of the charge, and may be rarer in a real film.", "At charge +3 in cell 2, in r²SCAN, r²SCAN+rVV10, PBEsol, HSE06 and DD-PBE0, a hole lies in the film, or in a new bond between its anions.", "At charge +3 in cell 2, the guest binds to or undoes a flaw of the cell's own (Se with 1 bonds, Se with 3 bonds), which may hold some of the charge, and may be rarer in a real film."]}, "run_times": ["the guest's starting places, by geometry alone, 2 runs: 10 s each on 4 vCPUs (Intel Xeon).", "relaxations with a learned potential, and not DFT, 20 runs (101 atoms): 3 to 19 s each on one shared H100.", "relaxations at each charge, in r²SCAN at the searches' cutoff, in our DFT code, 2 runs (101 atoms): 670 to 767 s each on one H100.", "relaxations at each charge, in r²SCAN at the searches' cutoff, in our DFT code, 5 runs (101 atoms): 804 to 1,557 s each on 4 vCPUs (AMD EPYC 9755).", "relaxations of the film with the guest taken out, in r²SCAN at the searches' cutoff, in our DFT code, 5 runs (100 atoms): 522 to 1,882 s each on 4 vCPUs (AMD EPYC 9755).", "single points in r²SCAN, with the search for lower states, in our DFT code, 5 runs (100 atoms): 175 to 550 s each on 8 vCPUs (AMD EPYC 9755).", "single points in r²SCAN, then r²SCAN+rVV10, then PBEsol, with the search for lower states, in our DFT code, 12 runs (100 to 101 atoms): 223 to 1,880 s each on 8 vCPUs (AMD EPYC, AMD EPYC 9755, Intel Xeon).", "single points in HSE06, then DD-PBE0, with the search for lower states, in our DFT code, 2 runs (100 atoms): 1,172 to 3,849 s each on 16 vCPUs (AMD EPYC, Intel Xeon).", "single points in HSE06, then DD-PBE0, with the search for lower states, in our DFT code, 10 runs (101 atoms): 53 to 163 s each on one H100.", "the free atom in r²SCAN, in our DFT code (1 atoms): 367 s on 8 vCPUs (AMD EPYC).", "the free atom in r²SCAN+rVV10, in our DFT code (1 atoms): 169 s on 8 vCPUs (AMD EPYC).", "the free atom in PBEsol, in our DFT code (1 atoms): 37 s on 8 vCPUs (AMD EPYC).", "the free atom in HSE06, in our DFT code (1 atoms): 197 s on 8 vCPUs (AMD EPYC).", "the free atom in DD-PBE0, in our DFT code (1 atoms): 361 s on 8 vCPUs (Intel Xeon).", "the guest's own crystal, relaxed in r²SCAN, in our DFT code (2 atoms): 24 s on 8 vCPUs (AMD EPYC).", "the guest's own crystal, relaxed in r²SCAN+rVV10, in our DFT code (2 atoms): 17 s on 8 vCPUs (AMD EPYC).", "the guest's own crystal, relaxed in PBEsol, in our DFT code (2 atoms): 10 s on 8 vCPUs (AMD EPYC)."]}